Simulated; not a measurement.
{"formula": "C28H46Mn", "space_group": "P-1", "property": "refractive index and optical absorption", "method": {"name": "r²SCAN+rVV10 by independent particles, moved to HSE06's gap, without excitons, local fields, phonons or spin–orbit coupling", "program": "dft", "known_error": "We have no test on magnets, and in our tests on 54 other crystals with direct gaps over 1.2 eV, it missed the refractive index measured below the gap by 3% on average."}, "notes": ["The onsets share the error of HSE06's gap. In our tests on 44 magnetic insulators of 3d metals, HSE06 missed the measured gap, mostly an edge of absorption, by 0.7 eV on average, and was usually too wide.", "Coordinates of k are in the reciprocal axes of the conventional cell.", "The remaining notes are on the crystal's structure and ground state.", "Without a U, the gap in r²SCAN+rVV10 of a compound with moments on an open d shell can be several times too narrow.", "r²SCAN+rVV10 can choose the wrong magnetic order, or give one to a crystal that really has none."], "caution": "Some of these results are doubtful; see the notes after them.", "structure": {"cell": {"a": 8.437, "b": 8.853, "c": 9.04, "alpha": 82.88, "beta": 81.49, "gamma": 62.08}, "sites": [["Mn", "1a", 0, 0, 0], ["C", "2i", 0.0473, 0.2043, 0.2548], ["C", "2i", 0.0541, 0.6183, 0.6816], ["C", "2i", 0.0657, 0.8171, 0.8471], ["C", "2i", 0.1069, 0.7325, -0.0075], ["C", "2i", 0.1753, 0.9041, 0.8075], ["C", "2i", 0.1917, -0.0023, 0.66], ["C", "2i", 0.2321, 0.1778, 0.1797], ["C", "2i", 0.2559, 0.1297, 0.6744], ["C", "2i", 0.2402, 0.7643, 0.0422], ["C", "2i", 0.2811, 0.8701, 0.9284], ["C", "2i", 0.2799, 0.5643, 0.2726], ["C", "2i", 0.3138, 0.7101, 0.1927], ["C", "2i", 0.3216, 0.8695, 0.5456], ["C", "2i", 0.5146, 0.6602, 0.1796], ["H", "2i", 0.0213, 0.3957, 0.3998], ["H", "2i", 0.049, 0.6539, 0.0534], ["H", "2i", 0.0682, 0.1084, 0.349], ["H", "2i", 0.0582, 0.0652, 0.6183], ["H", "2i", 0.0738, 0.5187, 0.772], ["H", "2i", 0.1729, 0.2162, 0.7621], ["H", "2i", 0.187, 0.5947, 0.6271], ["H", "2i", 0.2188, 0.2676, 0.0819], ["H", "2i", 0.1362, 0.6009, 0.2954], ["H", "2i", 0.2522, 0.2057, 0.5687], ["H", "2i", 0.2428, 0.8207, 0.2622], ["H", "2i", 0.3058, 0.2002, 0.2573], ["H", "2i", 0.3127, 0.0482, 0.1426], ["H", "2i", 0.2731, 0.7802, 0.5246], ["H", "2i", 0.3952, 0.0667, 0.7022], ["H", "2i", 0.3401, 0.9351, 0.4389], ["H", "2i", 0.3755, 0.9194, 0.9328], ["H", "2i", 0.3381, 0.5254, 0.3795], ["H", "2i", 0.3433, 0.4529, 0.2045], ["H", "2i", 0.4535, 0.7947, 0.5878], ["H", "2i", 0.4397, 0.3649, 0.709], ["H", "2i", 0.4557, 0.2387, 0.878], ["H", "2i", 0.4062, 0.4559, 0.8815]], "relaxed_in": "r²SCAN+rVV10", "starting_structure": "a measured one from the Crystallography Open Database"}, "values": {"refractive_index_at_long_wavelengths": 1.63, "electronic_permittivity": 2.64, "refractive_index_at_589_nm": 1.64, "refractive_index_at_589_nm_by_polarisation": {"at 31° from a": 1.63, "at 43° from c": 1.64, "at 48° from c": 1.66}, "birefringence_at_long_wavelengths": 0.027, "birefringence_at_589_nm": 0.033, "abbe_number": 54, "onset_of_direct_absorption_at_1_per_μm_eV": 5.22, "onset_above_band_gap_eV": 1.92, "onset_of_direct_absorption_at_10_per_μm_eV": 5.29, "direct_absorption_at_589_nm_per_μm": 0, "efficiency_of_an_ideal_solar_cell_0.5_μm_thick_by_direct_absorption_percent": 0.0}, "ground_state": {"method": "r²SCAN+rVV10", "program": "dft", "energy_above_hull_meV_per_atom": 77, "magnetic_order": "ferromagnetic", "kind_of_order_is_decided_in_this_method": false}, "notes_on_the_results": {"notes": ["Every transition is moved up by 2.16 eV, which makes the least direct gap 3.31 eV, as in HSE06. That is also its band gap, to within 0.02 eV.", "The transition across r²SCAN+rVV10's least direct gap, at the zone-boundary point k = (0.5, 0.5, 0), is forbidden or nearly so: its Kane energy 2|p|²/m is under 0.01 eV. No transition at that point up to 3.0 eV higher has a mean Kane energy of 1 eV.", "Direct absorption that is under 1 per μm, but can still matter in a thick piece, begins at the least direct gap of 3.31 eV.", "Some polarisation reaches 1 per μm at 5.21 eV, and each has done so by 6.37 eV. But they don't all reach it at once until 6.53 eV.", "Up to 10 eV, the mean ε₂, smoothed by 0.1 eV, has 6 peaks, of which the lowest in energy and the most prominent are 0.35 at 5.3 eV, 2.2 at 7.2 eV, 1.1 at 7.8 eV and 2.3 at 9.0 eV.", "The shift exceeds the gap that it corrects, so the strength of the absorption near the edge is uncertain. Where that absorption is strong, the index is uncertain too, even at long wavelengths. In a magnet one shift for all transitions is crude, and those within an ion's own shell, which colour many such crystals, are missing.", "The remaining notes are on the crystal's structure and ground state.", "The crystal's relaxation moved far from the starting structure.", "Its volume ends 9% smaller than in the measured structure from which it began. The calculation leaves out thermal and zero-point expansion.", "The magnetic order is undecided, since the lowest states are too close to rank with confidence. The spins lie 8.4 Å or more apart and hardly couple, so they would be paramagnetic at all but the lowest temperatures."]}, "run_times": {"this_property": ["HSE06 single point with band energies (75 atoms, 18 k-points, bands at 7 k-points, spin-polarised): 64 s on 32 vCPUs (AMD EPYC).", "r²SCAN+rVV10 single point with independent-particle optics (75 atoms, 80 k-points, 251 bands, k·p interpolation between the k-points, spin-polarised): 4.5 min on 16 vCPUs (Intel Xeon).", "r²SCAN+rVV10 single point with independent-particle optics (75 atoms, 80 k-points, 1 k-point for the optics, 92 empty bands, spin-polarised): 3.3 min on 16 vCPUs (Intel Xeon).", "Together these used 2.6 vCPU-hours."]}}